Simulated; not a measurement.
{"formula": "SrB4O7", "space_group": "Pmn2_1", "property": "lattice thermal conductivity", "of": {"temperature_K": 600}, "method": {"name": "the phonons' Boltzmann equation with three-phonon, four-phonon and isotope scattering, and wave-like tunnelling between branches, on forces from r²SCAN", "program": "The DFT code, phono3py 4.13 and FourPhonon 1.3, with our own scripts for the force constants", "known_error": "In our test of r²SCAN near 300 K on 44 crystals that are bonded in three dimensions, it lay typically 13% above single crystals' measured values and 50% above polycrystals', and one in ten was off by a factor of 2."}, "notes": ["The conductivity is a mean over directions, for the perfect lattice as it is at 0 K, whether or not that survives to this temperature.", "The force constants were fitted to the forces in 70 randomly displaced supercells, with Born charges found by perturbation theory with r²SCAN.", "The strongest bonds set the cubic forces' share, which says little of a loosely held atom.", "The carriers' medians are weighted by the heat that each mode carries, and that of the free path needn't be the product of the other two. These medians follow whichever modes still carry the heat, so more scattering can raise them.", "Branches are counted from the lowest at each wavevector.", "The phonons' mesh has 243 wavevectors, and a listed mode's share of the heat is that of all its equivalent wavevectors together. The modes nearest Γ also stand for the longer waves that the mesh misses, so their shares, and those of the lowest frequencies, depend on the mesh.", "Tunnelling between branches is in the conductivity, and is left out of the shares of the heat and of the medians.", "The grains' walls are taken to scatter every phonon. The values by axis within one grain have the bulk crystal's tunnelling.", "Wavevectors q are in the reciprocal axes of the conventional cell.", "The remaining notes are on the crystal's structure and ground state.", "The gap in r²SCAN is typically 20 to 30% too narrow, by our tests."], "structure": {"cell": {"a": 10.719, "b": 4.429, "c": 4.238}, "sites": [["Sr", "2a", 0, 0.2117, 0], ["B", "4b", 0.1217, 0.674, 0.4707], ["B", "4b", 0.249, 0.8218, 0.9954], ["O", "2a", 0, 0.7722, 0.5766], ["O", "4b", 0.1355, 0.7266, 0.1346], ["O", "4b", 0.1414, 0.357, 0.5421], ["O", "4b", 0.2223, 0.868, 0.6383]], "relaxed_in": "r²SCAN", "starting_structure": "a measured one from the Crystallography Open Database"}, "values": {"conductivity_W_per_m_K": 6.8, "conductivity_by_axis_W_per_m_K": {"a": 5.8, "b": 7.3, "c": 7.4}, "isotopically_pure_conductivity_W_per_m_K": 7.0, "conductivity_in_100_nm_grains_W_per_m_K": 5.3, "conductivity_by_axis_within_one_100_nm_grain_W_per_m_K": {"a": 4.6, "b": 5.7, "c": 5.8}, "frequency_below_which_heat_is_carried_in_100_nm_grains_cm-1": {"50%": 198, "90%": 651}, "percent_of_heat_by_the_lowest_three_branches_in_100_nm_grains": 34, "lattice_thermal_diffusivity_mm2_per_s": 1.7, "isochoric_heat_capacity_MJ_per_m3_K": 3.95, "heat_carriers": {"median_free_path_nm": 9.5, "median_speed_km_per_s": 3.7, "median_lifetime_ps": 2.9, "percent_of_heat_capacity_that_carries_half_the_heat": 0.81}, "frequency_below_which_heat_is_carried_cm-1": {"50%": 111, "90%": 591}, "percent_of_heat_by_frequency_cm-1": {"0 to 100": 46, "100 to 200": 16, "200 to 300": 10, "300 to 400": 9, "400 to 500": 6, "500 to 600": 4, "600 to 700": 3, "700 to 800": 2, "over 800": 5}, "percent_of_heat_by_branch": {"1": 20, "2": 18, "3": 10, "4": 1, "5": 4, "6": 0, "7 to 72": 45}, "modes_that_carry_the_most_heat": [{"branch": 1, "at": "q = (0, 0, 1/9)", "equivalent_wavevectors": 2, "frequency_cm-1": 47, "speed_km_per_s": 5.0, "lifetime_ps": 36, "percent_of_heat": 4.5}, {"branch": 1, "at": "q = (0, 1/9, 0)", "equivalent_wavevectors": 2, "frequency_cm-1": 45, "speed_km_per_s": 5.1, "lifetime_ps": 36, "percent_of_heat": 4.3}, {"branch": 3, "at": "q = (0, 1/9, 0)", "equivalent_wavevectors": 2, "frequency_cm-1": 75, "speed_km_per_s": 8.0, "lifetime_ps": 12, "percent_of_heat": 3.6}, {"branch": 2, "at": "q = (0, 0, 1/9)", "equivalent_wavevectors": 2, "frequency_cm-1": 51, "speed_km_per_s": 5.5, "lifetime_ps": 24, "percent_of_heat": 3.5}, {"branch": 3, "at": "q = (1/3, 0, 0)", "equivalent_wavevectors": 2, "frequency_cm-1": 85, "speed_km_per_s": 6.8, "lifetime_ps": 10, "percent_of_heat": 3.1}, {"branch": 2, "at": "q = (0, 1/9, 0)", "equivalent_wavevectors": 2, "frequency_cm-1": 47, "speed_km_per_s": 5.4, "lifetime_ps": 22, "percent_of_heat": 3.0}, {"branch": 2, "at": "q = (1/3, 0, 0)", "equivalent_wavevectors": 2, "frequency_cm-1": 59, "speed_km_per_s": 5.2, "lifetime_ps": 16, "percent_of_heat": 2.8}, {"branch": 1, "at": "q = (1/3, 1/9, 0)", "equivalent_wavevectors": 4, "frequency_cm-1": 67, "speed_km_per_s": 4.1, "lifetime_ps": 15, "percent_of_heat": 2.5}], "heat_capacity_weighted_anharmonic_linewidth_percent_of_frequency": 1.8, "cubic_forces_at_classical_thermal_displacements_percent_of_harmonic": 14, "four_phonon_percent_of_heat_carrying_phonons_scattering": 8, "tunnelling_percent_of_conductivity": 14}, "ground_state": {"method": "r²SCAN", "program": "dft", "energy_above_hull_meV_per_atom": 0, "magnetic_order": "none"}, "notes_on_the_results": {"notes": ["The conductivity would be 8% higher without four-phonon scattering, and unchanged in the relaxation-time approximation.", "Our own correction for the longest sound waves, which phono3py's mesh samples poorly, gives 15% of the conductivity.", "Tunnelling isn't calculated again for the mean values without four-phonon scattering, with one isotope of each element and in grains, but is held at 0.95 W/(m K).", "By the fitted force constants, the lowest optical mode at Γ is 101 cm⁻¹, moving the atoms mostly along b, with 94% of its kinetic energy on Sr; and the lowest mode of the waves that double the cell, at q = (1/2, 0, 0), is 80 cm⁻¹, moving the atoms mostly along b, with 62% of its kinetic energy on Sr, 28% on O and 10% on B.", "A separate calculation of its harmonic spectrum, by frozen waves, found no imaginary mode at its own wavevectors."]}, "run_times": {"this_property": ["Drawing of randomly displaced supercells: 3 s on 4 vCPUs (AMD EPYC).", "r²SCAN single point, 72 runs: from 7 s (120 atoms, 2 k-points) to 22 s (120 atoms, 2×2×2 k-mesh) on 16 vCPUs (AMD EPYC), summing to 15 min.", "r²SCAN single point, 2 runs (72 atoms, 6 k-points): 21 to 22 s each on 4 vCPUs (AMD EPYC).", "r²SCAN DFPT permittivity and Born charges with their ground state (24 atoms, 60 k-points, further k-points of its own for the field's response): 10 s on 16 vCPUs (AMD EPYC).", "phono3py and FourPhonon, phonon Boltzmann transport with three-phonon scattering and randomly sampled four-phonon processes, after a fit of force constants to given forces (24 atoms, 243 three-phonon q-points): 9.2 min on 16 vCPUs (AMD EPYC).", "Together these used 6.6 vCPU-hours."]}}